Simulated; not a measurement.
{"formula": "TiSn9O20", "space_group": "C2/m", "property": "phonon spectrum", "method": {"name": "harmonic phonons by finite displacements in r²SCAN", "program": "The DFT code for the forces and phonopy 4.13 for the interpolation, with our own scripts for the force constants and sums", "known_error": "In our tests of r²SCAN on insulators without moments, the highest optical frequency at Γ, without any longitudinal shift, was typically 1.3% from the measured one (91 crystals) and the entropy at 298 K 1.2% (62), with nine in ten within about 6 and 4%, but one soft polar mode was 30% too low."}, "notes": ["The force constants are from frozen waves at 6 distinct wavevectors, on a superlattice that is at least 13 Å across.", "The LO–TO splitting is from Born charges and ε∞ found by perturbation theory with r²SCAN.", "The sums over the modes are given whether or not the crystal survives to each temperature, and leave out anharmonicity and thermal expansion.", "But for a few atoms, the crystal's cell is nearly 5 copies of a smaller one.", "The smaller cell's bands and phonon branches are folded into this one's zone, so a gap may be direct, or a state or mode lie at Γ, only by that folding.", "An instability between the calculated wavevectors could be missed, as could a weak one to a uniform strain.", "The Debye temperature is that of a Debye spectrum with the same mean frequency, and can lie far from the usual one, which rests on the sound waves.", "The dispersion's lines are in the reciprocal axes of the conventional cell, and run from Γ up to the wave that doubles the primitive cell. A point with * is interpolated, which is least sure for the lowest branches, and can make a real mode imaginary. At ζ = 0 the longitudinal modes have their shift for that direction.", "Wavevectors q are in the reciprocal axes of the conventional cell.", "The values leave out spin–orbit coupling.", "The remaining notes are on the crystal's structure and ground state.", "The gap in r²SCAN is typically 20 to 30% too narrow, by our tests."], "structure": {"cell": {"a": 14.379, "b": 6.705, "c": 7.425, "beta": 92.48}, "sites": [["Ti", "2a", 0, 0, 0], ["Sn", "2c", 0, 0, 0.5], ["Sn", "4i", 0.1976, 0, 0.1988], ["Sn", "4i", 0.1994, 0, 0.7015], ["Sn", "4i", 0.3992, 0, 0.4013], ["Sn", "4i", 0.4012, 0, 0.9022], ["O", "4g", 0, 0.2987, 0], ["O", "4i", 0.0565, 0, 0.2469], ["O", "4i", 0.1329, 0, 0.9428], ["O", "4i", 0.2599, 0, 0.4554], ["O", "4i", 0.338, 0, 0.1451], ["O", "4i", 0.4618, 0, 0.6567], ["O", "8j", 0.1009, 0.1946, 0.5952], ["O", "8j", 0.1999, 0.3056, 0.1976]], "relaxed_in": "r²SCAN", "starting_structure": "a calculated one from the Materials Project"}, "values": {"has_imaginary_modes": false, "highest_frequency_cm-1": 774, "optical_frequencies_at_gamma_cm-1": [94, 97, 111, 114, 119, 120, 123, 131, 135, 149, 159, 164, 180, 192, 202, 203, 205, 205, 212, 212, 217, 228, 237, 242, 243, 243, 251, 255, 256, 259, 261, 266, 267, 279, 288, 290, 290, 298, 306, 309, 312, 316, 334, 338, 342, 362, 382, 412, 430, 439, 467, 470, 487, 490, 495, 502, 504, 508, 519, 521, 526, 531, 536, 553, 559, 561, 568, 580, 583, 589, 592, 599, 604, 605, 614, 614, 648, 649, 654, 688, 721, 722, 736, 738, 745, 750, 769], "frequencies_at_zone_boundary_cm-1": {"q = (0, 0, 1/2)": [60, 61, 94, 98, 105, 108, 114, 116, 131, 136, 149, 151, 161, 165, 165, 169, 180, 186, 192, 194, 200, 204, 221, 240, 247, 247, 250, 250, 256, 256, 259, 259, 260, 268, 276, 276, 281, 282, 288, 290, 292, 292, 302, 310, 317, 318, 330, 351, 364, 376, 413, 442, 456, 467, 482, 486, 488, 489, 497, 500, 513, 522, 541, 542, 546, 547, 553, 559, 560, 564, 590, 591, 593, 597, 600, 601, 603, 613, 614, 623, 674, 698, 720, 725, 733, 734, 738, 740, 760, 771], "q = (1, 0, 1/2)": [73, 74, 103, 105, 106, 107, 109, 111, 119, 124, 145, 148, 178, 185, 185, 190, 196, 199, 200, 202, 203, 203, 213, 226, 234, 236, 236, 243, 244, 245, 249, 254, 258, 258, 264, 265, 266, 272, 278, 281, 285, 286, 310, 330, 338, 344, 344, 357, 358, 369, 417, 444, 454, 469, 485, 486, 491, 495, 505, 516, 521, 527, 532, 533, 535, 536, 543, 557, 567, 572, 582, 583, 589, 592, 600, 603, 605, 615, 638, 654, 666, 677, 706, 720, 737, 738, 743, 744, 758, 768], "q = (1/2, 1/2, 0)": [74, 76, 111, 114, 120, 120, 125, 126, 148, 149, 150, 156, 158, 159, 160, 165, 173, 177, 180, 182, 184, 191, 205, 216, 226, 231, 243, 243, 248, 248, 254, 264, 265, 269, 273, 277, 281, 283, 290, 294, 296, 300, 318, 320, 331, 332, 361, 368, 369, 369, 429, 431, 446, 454, 477, 481, 486, 490, 498, 501, 502, 503, 508, 528, 533, 538, 540, 545, 547, 561, 570, 590, 600, 610, 621, 623, 641, 642, 644, 649, 666, 690, 717, 721, 731, 734, 741, 747, 764, 769], "q = (1, 0, 0)": [78, 79, 83, 83, 89, 90, 113, 114, 120, 122, 130, 130, 157, 164, 167, 167, 170, 178, 204, 209, 209, 222, 228, 232, 236, 238, 240, 241, 248, 248, 253, 260, 261, 263, 264, 270, 270, 274, 276, 276, 294, 295, 296, 304, 311, 357, 365, 368, 368, 370, 433, 441, 470, 472, 474, 478, 484, 490, 508, 509, 510, 514, 518, 526, 540, 558, 560, 565, 567, 571, 577, 588, 592, 594, 602, 616, 617, 625, 636, 645, 679, 686, 698, 708, 726, 728, 746, 749, 756, 762], "q = (1/2, 1/2, 1/2)": [111, 114, 114, 114, 116, 120, 135, 137, 145, 145, 159, 162, 164, 164, 165, 168, 176, 184, 191, 194, 195, 210, 214, 227, 232, 234, 235, 238, 238, 244, 250, 255, 256, 257, 260, 269, 274, 281, 293, 296, 300, 310, 317, 318, 328, 340, 345, 353, 366, 367, 419, 433, 436, 455, 471, 488, 494, 499, 502, 507, 508, 524, 525, 526, 527, 529, 531, 553, 558, 562, 572, 590, 591, 599, 603, 616, 628, 634, 647, 650, 672, 696, 710, 728, 735, 736, 747, 750, 764, 768]}, "dispersion_cm-1": {"(ζ, 0, 0)": {"ζ = 0": [0, 0, 0, 94, 97, 111, 114, 119, 120, 123, 131, 135, 150, 160, 164, 180, 192, 202, 203, 205, 205, 212, 212, 217, 229, 237, 242, 243, 251, 253, 255, 256, 260, 261, 266, 267, 279, 288, 290, 290, 300, 306, 309, 312, 316, 334, 338, 343, 362, 382, 426, 439, 467, 470, 470, 490, 495, 502, 503, 508, 519, 521, 526, 531, 536, 549, 553, 561, 563, 580, 583, 589, 592, 596, 599, 604, 614, 614, 647, 649, 653, 688, 709, 721, 722, 736, 738, 745, 750, 769], "ζ = 1/2*": [42, 48, 85, 90, 94, 104, 108, 119, 121, 127, 127, 137, 146, 151, 158, 170, 175, 197, 197, 201, 205, 219, 224, 231, 241, 243, 247, 250, 252, 256, 256, 259, 262, 262, 263, 266, 267, 278, 284, 286, 288, 289, 301, 307, 318, 338, 356, 360, 366, 378, 425, 445, 468, 471, 481, 486, 488, 492, 493, 506, 514, 521, 524, 537, 545, 547, 550, 562, 566, 577, 581, 589, 592, 593, 604, 607, 615, 625, 634, 650, 667, 687, 704, 712, 724, 736, 740, 746, 753, 767], "ζ = 1": [78, 79, 83, 83, 89, 90, 113, 114, 120, 122, 130, 130, 157, 164, 167, 167, 170, 178, 204, 209, 209, 222, 228, 232, 236, 238, 240, 241, 248, 248, 253, 260, 261, 263, 264, 270, 270, 274, 276, 276, 294, 295, 296, 304, 311, 357, 365, 368, 368, 370, 433, 441, 470, 472, 474, 478, 484, 490, 508, 509, 510, 514, 518, 526, 540, 558, 560, 565, 567, 571, 577, 588, 592, 594, 602, 616, 617, 625, 636, 645, 679, 686, 698, 708, 726, 728, 746, 749, 756, 762]}, "(0, ζ, 0)": {"ζ = 0": [0, 0, 0, 94, 98, 111, 114, 119, 121, 123, 131, 135, 149, 159, 164, 180, 192, 202, 203, 205, 205, 212, 217, 218, 228, 237, 242, 243, 251, 254, 255, 259, 261, 266, 267, 278, 279, 288, 290, 298, 306, 309, 312, 316, 330, 338, 342, 362, 382, 389, 412, 430, 439, 470, 484, 487, 490, 495, 502, 504, 508, 519, 522, 526, 531, 536, 553, 559, 561, 568, 580, 583, 589, 598, 599, 604, 605, 614, 648, 649, 654, 688, 721, 722, 736, 738, 745, 750, 755, 769], "ζ = 1/2*": [59, 89, 99, 103, 124, 128, 134, 134, 135, 140, 141, 159, 164, 165, 167, 168, 169, 175, 176, 179, 190, 206, 207, 220, 233, 236, 238, 239, 243, 244, 251, 254, 254, 258, 270, 279, 280, 288, 289, 296, 310, 312, 314, 315, 330, 338, 354, 365, 375, 378, 418, 434, 441, 457, 470, 487, 494, 495, 497, 498, 500, 503, 506, 527, 528, 535, 540, 546, 552, 559, 575, 587, 606, 607, 613, 630, 638, 644, 644, 649, 666, 689, 716, 723, 730, 731, 744, 754, 754, 772], "ζ = 1": [78, 79, 83, 83, 89, 90, 113, 114, 120, 122, 130, 130, 157, 164, 167, 167, 170, 178, 204, 209, 209, 222, 228, 232, 236, 238, 240, 241, 248, 248, 253, 260, 261, 263, 264, 270, 270, 274, 276, 276, 294, 295, 296, 304, 311, 357, 365, 368, 368, 370, 433, 441, 470, 472, 474, 478, 484, 490, 508, 509, 510, 514, 518, 526, 540, 558, 560, 565, 567, 571, 577, 588, 592, 594, 602, 616, 617, 625, 636, 645, 679, 686, 698, 708, 726, 728, 746, 749, 756, 762]}, "(0, 0, ζ)": {"ζ = 0": [0, 0, 0, 94, 97, 111, 115, 119, 120, 123, 133, 135, 150, 159, 164, 180, 192, 202, 203, 205, 205, 212, 212, 217, 228, 237, 242, 243, 251, 255, 256, 257, 261, 266, 267, 279, 285, 290, 290, 294, 306, 309, 312, 316, 319, 334, 338, 342, 362, 382, 418, 439, 458, 467, 470, 490, 495, 501, 502, 506, 510, 519, 521, 526, 531, 536, 553, 560, 561, 580, 583, 587, 589, 592, 599, 604, 614, 614, 648, 649, 654, 688, 721, 722, 735, 736, 739, 745, 750, 769], "ζ = 1/4*": [32, 49, 82, 84, 101, 103, 110, 130, 131, 135, 136, 137, 154, 159, 160, 177, 188, 192, 198, 203, 204, 209, 210, 231, 236, 239, 245, 249, 250, 255, 259, 259, 265, 266, 275, 277, 281, 282, 288, 297, 301, 302, 308, 311, 318, 322, 336, 353, 357, 380, 415, 441, 458, 467, 473, 482, 490, 494, 502, 508, 515, 523, 533, 536, 537, 540, 552, 558, 561, 566, 577, 589, 592, 595, 604, 608, 614, 617, 621, 635, 668, 695, 718, 725, 734, 734, 738, 744, 756, 770], "ζ = 1/2": [60, 61, 94, 98, 105, 108, 114, 116, 131, 136, 149, 151, 161, 165, 165, 169, 180, 186, 192, 194, 200, 204, 221, 240, 247, 247, 250, 250, 256, 256, 259, 259, 260, 268, 276, 276, 281, 282, 288, 290, 292, 292, 302, 310, 317, 318, 330, 351, 364, 376, 413, 442, 456, 467, 482, 486, 488, 489, 497, 500, 513, 522, 541, 542, 546, 547, 553, 559, 560, 564, 590, 591, 593, 597, 600, 601, 603, 613, 614, 623, 674, 698, 720, 725, 733, 734, 738, 740, 760, 771]}}, "density_of_states": {"bin_width_cm-1": 40, "percent_of_modes": [0, 1, 6, 7, 9, 6, 13, 7, 4, 3, 2, 3, 8, 7, 5, 6, 3, 3, 6, 1]}, "mean_frequency_cm-1": 385, "mean_frequency_by_element_cm-1": {"Ti": 288, "Sn": 213, "O": 467}, "debye_temperature_of_the_mean_frequency_K": 738, "widest_gap_cm-1": 22, "branch_groups": [{"branches": 50, "range_cm-1": [0, 389], "kinetic_energy_percent": {"Sn": 51, "O": 44}}, {"branches": 40, "range_cm-1": [411, 774], "kinetic_energy_percent": {"O": 95}}], "zero_point_energy_meV_per_atom": 71.5, "vibrational_free_energy_meV_per_atom": {"50 K": 71, "100 K": 70, "200 K": 63, "298 K": 48, "600 K": -31, "1000 K": -191}, "vibrational_entropy_J_per_K_mol_atoms": {"50 K": 0.8, "100 K": 3.7, "200 K": 10.9, "298 K": 17.5, "600 K": 32.1, "1000 K": 44.2}, "isochoric_heat_capacity_J_per_K_mol_atoms": {"50 K": 2.1, "100 K": 6.9, "200 K": 14.2, "298 K": 18.4, "600 K": 22.9, "1000 K": 24.2}, "isochoric_specific_heat_at_298_K_J_per_g_K": 0.385, "mean_on_site_force_constant_N_per_m": {"Ti": 280, "Sn": 418, "O": 237}, "rms_displacement_along_one_axis_at_298_K_Å": {"Ti": 0.064, "Sn": 0.054, "O": 0.073}, "rms_displacement_along_one_axis_at_0_K_Å": {"Ti": 0.039, "Sn": 0.029, "O": 0.053}, "rms_displacement_by_axis_at_298_K_Å": {"Ti": {"a": 0.059, "b": 0.066, "c": 0.068}, "Sn": {"a": 0.05, "b": 0.057, "c": 0.056}, "O": {"a": 0.067, "b": 0.077, "c": 0.076}}}, "ground_state": {"method": "r²SCAN", "program": "dft", "energy_above_hull_meV_per_atom": 11, "magnetic_order": "none"}, "notes_on_the_results": {"notes": ["The optical frequencies at Γ are without the shift of the longitudinal modes, which takes none above the highest.", "The zone's boundary is listed only where a wave doubles the cell. The softest mode there has 84% of its kinetic energy on Sn and 16% on O, and moves the atoms mostly along b. Sn moves furthest."]}, "run_times": {"this_property": ["r²SCAN single point, 74 runs: from 55 s (30 atoms, 120 k-points) to 19 min (60 atoms, 60 k-points) on 4 vCPUs, summing to 4.6 h.", "r²SCAN single point, 46 runs: from 3 s (30 atoms, 120 k-points) to 5 s (60 atoms, 60 k-points) on one H100 GPU, summing to 3.3 min.", "r²SCAN single point, 122 runs: from 22 s (30 atoms, 120 k-points) to 3.2 min (60 atoms, 60 k-points) on 16 vCPUs, summing to 1.8 h.", "r²SCAN DFPT permittivity and Born charges with their ground state (30 atoms, 48 k-points, further k-points of its own for the field's response): 94 s on 16 vCPUs (AMD EPYC).", "phonopy, phonon spectrum and thermal properties from given force constants (30 atoms): 45 s on 4 vCPUs (Intel Xeon).", "phonopy, phonon density of states from given force constants (30 atoms): 7 s on 4 vCPUs (AMD EPYC).", "phonopy, phonon dispersion from given force constants (30 atoms): 2 s on 4 vCPUs (Intel Xeon).", "Together these used 49 vCPU-hours and 3.3 min of an H100."]}}